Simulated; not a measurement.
{"formula": "Cs3LiIrO4", "space_group": "C2/c", "property": "a calculation that gave no result", "of": {"calculation": "magnetocrystalline anisotropy", "settings": {"functional": "r2SCAN", "self-consistent": false}}, "method": {"name": "magnetocrystalline anisotropy, for the crystal as relaxed in r²SCAN", "program": "dft"}, "notes": ["The remaining notes are on the crystal's structure and ground state.", "With spin–orbit coupling a gap in r²SCAN is usually too narrow, so it needn't be nearer the real one than the gap without.", "The magnetic orders were compared without spin–orbit coupling, which is strong on Ir, and can change which is lowest.", "r²SCAN can choose the wrong magnetic order, or give one to a crystal that really has none."], "caution": "The crystal's structure or ground state is in some doubt; see the notes after the results.", "structure": {"cell": {"a": 11.192, "b": 10.685, "c": 6.44, "beta": 106.14}, "sites": [["Cs", "4e", 0, 0.094, 0.25], ["Cs", "8f", 0.1567, 0.4114, 0.4736], ["Li", "4e", 0, 0.7681, 0.25], ["Ir", "4c", 0.25, 0.25, 0], ["O", "8f", 0.0943, 0.3185, 0.0141], ["O", "8f", 0.1579, 0.1451, 0.7683]], "relaxed_in": "r²SCAN", "starting_structure": "a calculated one from the Open Quantum Materials Database"}, "ground_state": {"method": "r²SCAN", "program": "dft", "energy_above_hull_meV_per_atom": 0, "magnetic_order": "antiferromagnetic"}, "notes_on_the_results": {"notes": ["The anisotropy is not settled, since second variation couldn't be solved, and self-consistent runs alone aren't made for an order of so low a symmetry. The finest k-mesh has 30 points, with a smearing of 0.05 eV.", "The remaining notes are on the crystal's structure and ground state.", "Without a U, the gap in r²SCAN of a compound with moments on an open d shell can be several times too narrow."]}, "run_times": {"this_calculation": ["r²SCAN single point with force-theorem magnetic anisotropy, stopped by an error (18 atoms, 30 k-points, spin-polarised): 60 s on 16 vCPUs (Intel Xeon).", "r²SCAN single point (18 atoms, 30 k-points, spin-polarised): 40 s on 16 vCPUs (Intel Xeon).", "pymatgen, Ewald sums of magnetic dipoles: 1 s on 4 vCPUs (AMD EPYC).", "Together these used 27 vCPU-minutes."]}}